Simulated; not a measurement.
{"formula": "Na3OCl", "space_group": "Pm-3m", "property": "Seebeck coefficient against doping and temperature", "of": {"carriers": "electrons"}, "method": {"name": "Boltzmann equation at a constant relaxation time, on HSE06's bands with spin–orbit coupling, as our own script fitted them to its levels and r²SCAN's", "program": "The DFT code and BoltzTraP2 26.3.1", "known_error": "In our only tests with gaps over 1 eV in r²SCAN, on three oxides and TiCoSb, whose gaps reach 2.2 eV, it fell short of all 14 measured coefficients, typically by a third."}, "notes": ["BoltzTraP2 interpolated the bands from 54 k-points that symmetry leaves distinct, and misses further points near the edges by about 1 meV.", "Each mass is that of one parabolic band with as many electrons and the same conductivity or Seebeck coefficient.", "While one sign of carrier conducts, the coefficient depends on how the relaxation time changes with energy, and not on its length. The second set of values has scattering in proportion to the density of states, which in doped crystals missed measurements by more, nearly always falling short, and sometimes had the wrong sign.", "The highest power factor is sought among the dopings of 10¹⁷ to 10²¹ per cm³ that give the coefficient the carriers' own sign, and leave the Fermi level within 0.5 eV of the gap.", "Doping only moves the Fermi level in the static crystal's bands, which is crude at 10²¹ per cm³. Phonon drag and polarons are left out, and whether the crystal can be so doped or so heated isn't calculated.", "The remaining notes are on the crystal's structure and ground state.", "The gap in r²SCAN is typically 20 to 30% too narrow, by our tests."], "caution": "Some of these results are doubtful; see the notes after them.", "values": {"net_doping_per_cm3": [1e+18, 1e+19, 1e+20, 1e+21], "seebeck_coefficient_microvolt_per_K": {"300 K": [-370, -183, -54, null], "600 K": [-461, -267, -102, null], "900 K": [-514, -318, -140, null]}, "seebeck_coefficient_with_scattering_by_density_of_states_microvolt_per_K": {"300 K": [-322, -142, -33, null], "600 K": [-412, -220, -68, null], "900 K": [-464, -269, -99, null]}, "conductivity_over_relaxation_time_1e18_per_ohm_m_s": {"300 K": [0.072, 0.71, 6.7, null], "600 K": [0.07, 0.7, 6.6, null], "900 K": [0.068, 0.68, 6.5, null]}, "fermi_level_above_the_conduction_band_bottom_eV": {"300 K": [-0.04, 0.03, 0.19, null], "600 K": [-0.15, -0.02, 0.18, null], "900 K": [-0.27, -0.08, 0.16, null]}, "conductivity_mass_in_electron_masses": {"300 K": [0.39, 0.39, 0.42, null], "600 K": [0.4, 0.41, 0.42, null], "900 K": [0.41, 0.42, 0.43, null]}, "seebeck_mass_in_electron_masses": {"300 K": [0.38, 0.38, 0.39, null], "600 K": [0.39, 0.39, 0.4, null], "900 K": [0.39, 0.39, 0.4, null]}, "highest_power_factor_over_relaxation_time_1e10_W_per_m_K2_s": {"300 K": 2.6, "600 K": 7.1, "900 K": 13}, "doping_at_that_power_factor_per_cm3": {"300 K": 2e+19, "600 K": 6e+19, "900 K": 1e+20}, "seebeck_coefficient_at_that_power_factor_microvolt_per_K": {"300 K": -130, "600 K": -132, "900 K": -136}, "gap_of_these_bands_eV": 3.57}, "structure": {"cell": {"a": 4.466}, "sites": [["Na", "3c", 0, 0.5, 0.5], ["O", "1b", 0.5, 0.5, 0.5], ["Cl", "1a", 0, 0, 0]], "relaxed_in": "r²SCAN", "starting_structure": "a measured one from the Crystallography Open Database"}, "ground_state": {"method": "r²SCAN", "program": "dft", "energy_above_hull_meV_per_atom": 7, "magnetic_order": "none"}, "notes_on_the_results": {"notes": ["The bands are r²SCAN's, corrected by a fit to HSE06's own levels at 56 k-points. Near the edges the fit misses a point that is left out of it by about 1 meV, on average.", "The bands have a gap of 3.57 eV, against a gap of 2.73 eV in r²SCAN with spin–orbit coupling.", "Within 0.3 eV of their bottom, the conduction bands have minima at Γ (one valley).", "A null Seebeck coefficient at one doping is where the Fermi level would lie over 0.5 eV beyond the gap, which wasn't calculated."]}, "run_times": {"this_property": ["r²SCAN+SOC single point with band energies, 4 runs (5 atoms, 5×5×5 k-mesh): from 4 s (bands at 8 k-points) to 7 s (bands at 44 k-points) on 4 vCPUs (AMD EPYC), summing to 23 s.", "Gaussian-process model of a hybrid's correction to the bands, 3 runs: 1 s each on 4 vCPUs (AMD EPYC), summing to 3 s.", "HSE06+SOC single point with band energies, 2 runs (5 atoms, 54 k-points, light settings): 10 s (bands at 20 k-points) and 18 s (bands at 28 k-points) on 16 vCPUs (AMD EPYC).", "BoltzTraP2, band interpolation and Boltzmann transport (5 atoms, 4 bands, 54 irreducible k-points): 4 s on 4 vCPUs (AMD EPYC).", "BoltzTraP2, band interpolation and search for valleys (5 atoms, 4 bands, 54 irreducible k-points): 2 s on 4 vCPUs (AMD EPYC).", "Together these used 9.6 vCPU-minutes."]}}